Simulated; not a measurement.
{"formula": "Sc3S4", "space_group": "I4/mmm", "property": "plasma frequency and Fermi velocity", "method": {"name": "r²SCAN", "program": "The DFT code and BoltzTraP2 26.3.1", "known_error": "In our tests on 28 metals, its plasma frequencies missed the measured ones by 13% in the median and were mostly too high, most of all in the magnets Fe and FeSn, at 1.7 and 2.6 times the measured."}, "notes": ["BoltzTraP2 interpolated the bands from 153 irreducible k-points. The sums over the Fermi surface are at 300 K, without spin–orbit coupling. The plasma frequency is Drude's, unscreened. All electrons are taken to have one mean free path λ, which isn't calculated. Correlations that make electrons heavier are left out."], "structure": {"cell": {"a": 5.183, "c": 10.257}, "sites": [["Sc", "2a", 0, 0, 0], ["Sc", "4d", 0, 0.5, 0.25], ["S", "4c", 0, 0.5, 0], ["S", "4e", 0, 0, 0.25]], "relaxed_in": "r²SCAN", "starting_structure": "a calculated one, made by putting other elements into a structure from the Materials Project or the Crystallography Open Database and relaxing it with the learned potential PET-OMat"}, "values": {"plasma_frequency_eV": 3.65, "rms_fermi_velocity_1e5_m_per_s": 6.17, "resistivity_times_mean_free_path_1e-16_ohm_m2": 23.1, "lowest_plasma_frequency_eV": 3.14, "highest_plasma_frequency_eV": 3.88, "resistivity_times_mean_free_path_along_best_axis_1e-16_ohm_m2": 21.3, "resistivity_times_mean_free_path_along_worst_axis_1e-16_ohm_m2": 28.0}, "ground_state": {"method": "r²SCAN", "program": "dft", "energy_above_hull_meV_per_atom": 49, "magnetic_order": "none"}, "notes_on_the_results": {"notes": ["The plasma frequency is 3.88 eV in the ab plane and 3.14 along c, with a root mean square of 3.65. On their own k-mesh, these sums have 0.26 states per eV and atom at the Fermi level.", "The resistivity times λ is 21.3 × 10⁻¹⁶ Ω m² in the ab plane and 28.0 along c, with a harmonic mean of 23.1.", "The remaining notes are on the crystal's structure and ground state.", "The crystal lies 49 meV per atom above another structure of this formula, one built by analogy with a form of Sc₃Se₂S₂, in space group C2/m."]}, "run_times": {"this_property": ["r²SCAN single point with band energies, 2 runs (7 atoms, 400 k-points): 10 s (bands at 66 k-points) and 13 s (bands at 153 k-points) on 4 vCPUs (AMD EPYC).", "r²SCAN single point with band energies (7 atoms, 400 k-points, bands at 320 k-points): 11 s on 16 vCPUs (AMD EPYC).", "BoltzTraP2, band interpolation and Boltzmann transport, 2 runs (7 atoms, 3 bands): 4 s (66 irreducible k-points) and 4 s (153 irreducible k-points) on 4 vCPUs (AMD EPYC).", "Together these used 5.0 vCPU-minutes."]}}